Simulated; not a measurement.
{"formula": "CsI", "space_group": "Pm-3m", "property": "relaxed structure and ground state", "method": {"name": "vdW-DF2", "program": "VASP 6.6.1", "in_general": "The crystal is relaxed with density functional theory in VASP, a plane-wave PAW code, using vdW-DF2, a nonlocal van der Waals functional, with spin. DFT starts from a learned potential's guess (PET-MAD or PET-OMat) where that lies near the starting structure, and from the starting structure too where the guess goes far. A few collinear magnetic orders are tried wherever a moment survives, and the relaxation keeps the starting symmetry unless such an order lowers it. All this is at 0 K, for perfectly ordered crystals, without zero-point energy, spin–orbit coupling or a Hubbard U. VASP gives the energies, forces and stresses, and our own optimiser moves the atoms and the cell, with the stress corrected for the finite cutoff.", "caveats": ["Spin–orbit coupling, which is left out, may narrow this gap. In our tests on 207 iodides, pooled over methods from PBE and r²SCAN to hybrids and G₀W₀, it took 0.2 eV off the gap in the median, and up to 0.5."]}, "structure": {"cell": {"a": 4.692}, "sites": [["Cs", "1a", 0, 0, 0], ["I", "1b", 0.5, 0.5, 0.5]], "relaxed_in": "vdW-DF2", "starting_structure": "a measured one from the Crystallography Open Database", "before_relaxation": {"space_group": "Pm-3m", "cell": {"a": 4.567}, "sites": [["Cs", "1a", 0, 0, 0], ["I", "1b", 0.5, 0.5, 0.5]]}}, "values": {"volume_Å3_per_atom": 51.63, "density_g_per_cm3": 4.18, "formation_energy_eV_per_atom": -1.67, "band_gap_eV": 3.43, "least_direct_gap_eV": 3.52, "magnetic_order": "none"}, "measured": ["Measured at an unlisted temperature: a = 4.567 Å (Wyckoff, Crystal Structures, volume 1, 1963; COD 9008790). The relaxed volume is 8.4% larger."], "notes_on_the_results": {"notes": ["Relaxed CsI: space group Pm-3m, 2 atoms in the primitive cell, 51.63 Å³ per atom, 4.18 g/cm³", "Neighbours: Cs has 8 I at 4.06 Å [CsI₈ cube]. I has 8 Cs at 4.06 Å.", "Formation energy: −1.670 eV per atom, from bcc Cs (space group Im-3m) and solid I₂ (space group Cmce).", "Magnetism: no moments survive from a start with parallel spins.", "Band gap (vdW-DF2): 3.43 eV, indirect, from M to Γ. The least direct gap is 3.52 eV, at Γ. Spin–orbit coupling, which is left out, may narrow this gap. In our tests on 207 iodides, pooled over methods from PBE and r²SCAN to hybrids and G₀W₀, it took 0.2 eV off the gap in the median, and up to 0.5."]}, "run_times": {"this_calculation": ["VASP, vdW-DF2 single point (2 atoms, 54 k-points, spin-polarised, light settings): 14 s on 16 vCPUs (AMD EPYC).", "The learned potential PET-OMat, finite-difference Hessian to precondition DFT's relaxation, 2 runs (2 atoms): 9 s each on 4 vCPUs (AMD EPYC).", "VASP, vdW-DF2 relaxation, 2 runs (2 atoms, 3 steps): 34 s (54 k-points) and 37 s (256 k-points) on 16 vCPUs (AMD EPYC).", "VASP, vdW-DF2 single point with band energies (2 atoms, 5×5×5 k-mesh, bands at 42 k-points): 16 s on 16 vCPUs (AMD EPYC).", "Together these used 28 vCPU-minutes."]}}